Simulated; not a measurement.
{"material": "amorphous Ti₅₆Ta₁₈Si₁₄Zr₁₂", "family": "amorphous metals", "design": {"base": "Ti", "second": "Ta", "second_percent": 18, "third": "Zr", "third_percent": 12, "fourth": "Si", "fourth_percent": 14}, "nominal_atomic_percent": {"Si": 14.0, "Ta": 18.0, "Ti": 56.0, "Zr": 12.0}, "method": "The learned potential PET-MAD-S 1.6 cooled 6 melts of about 100 atoms (starting temperature 2300 to 2700 K) at 26 to 30 K/ps, with its pressure corrected to DFT's, to 45% of their starting temperature, and then to 300 K in a few ps. r²SCAN then relaxed each glass's atoms and volume at 0 K. So fast a quench leaves more disorder than a real glass has, and the composition may really crystallise or unmix. VASP then calculated the cells in r²SCAN at one k-point, without spin. A cell counts as relaxed if no force is over 0.15 eV/Å. For the moduli, our DFT code relaxed the atoms of each cell further, to a tolerance of 0.01 eV/Å, in r²SCAN at one k-point, at VASP's volume and with spin treated as in VASP. In the cells that gave moduli, atoms moved by up to 0.76 Å, so some of the moduli are of a slightly different structure from the other values'. Our DFT code then relaxed the atoms again under each of six strains, at ±1%. A cell gives no moduli if an atom then moves by over 0.15 Å. The cells that stay elastic may be stiffer than the others. A standard error from two or three cells can be far too small. One k-point is coarse for a metal, so a finer mesh could move the moduli either way. The moduli are Voigt's averages, an upper bound. Neighbours are counted within the mean of their solid-angle shells, and their means are over the atoms. The mean bond length averages each kind of bond's median. In the list of neighbours alone, the pairs of Zr with any metal are instead counted up to the first minimum in each pair's radial distribution function, pooled over our metallic glasses: 4.04 Å for Ta–Zr, 4.06 Å for Ti–Zr and 4.18 Å for Zr–Zr. Those minima are broad, and cutoffs that were 0.1 Å shorter would lower the count around Zr by 2%. The longest of those pairs needn't touch. The solid-angle shells leave out a large atom's furthest neighbours, so the mean coordination number is under this list's average of 12.6, and the mean bond length is shorter than it would be over this list's pairs. Counts up to those minima weren't in the check against measurements. The formation energy is from the elements' crystals and molecules, whose runs had their own cutoff and k-meshes, with no correction.", "check_against_measurements": {"summary": "Against measurements on amorphous metals, this method's mean error, and its root-mean-square error in a change, were: density 3% high and 9% (31 cases); Young's modulus 9% low and 17% (58 cases, and 2 with no value). Over amorphous materials of all sorts, they were 1% high and 2% for 50 bond lengths, and 1% high and 13% for 53 coordination numbers. No formation energy or thermal conductivity was compared. Magnetisations were compared almost only for alloys rich in Fe, Co and Ni. The spins start parallel, so a dilute alloy can keep a moment here and really be no ferromagnet, as Co₄₅Y₅₅ did, with 0.12 T. Moduli for which DFT relaxed the atoms under strain, as here, weren't compared with measurements. In those that were, a learned potential proposed how the atoms shift, which relaxes them less fully, and so gives stiffer values. So this record's method is probably further below measured moduli, on average, than that comparison shows.", "properties": {"density": {"bar": "missed, with an error in a change of 9%, against a bar of 5.5% and 80% for predicting no change", "least_change_taken_as_resolved": "10%"}, "Young's modulus": {"bar": "unchecked", "least_change_taken_as_resolved": "22%"}}}, "caution": "Some of these results are doubtful; see the notes after them.", "density_g_per_cm3": {"mean": 7.011, "standard_error": 0.007, "cells": 6}, "youngs_modulus_gpa": {"mean": 97.566, "standard_error": 4.272, "cells": 3}, "mean_coordination": {"mean": 12.18, "standard_error": 0.03, "cells": 6}, "mean_bond_length_angstrom": {"mean": 2.925, "standard_error": 0.003, "cells": 6}, "formation_energy_ev_per_atom": {"mean": -0.129, "standard_error": 0.005, "cells": 6}, "reuss_lower_bound_on_youngs_modulus_gpa": 89.991, "neighbours": {"Si": {"Si": {"number": 0.333, "median_distance_angstrom": 2.976}, "Ta": {"number": 1.702, "median_distance_angstrom": 2.706}, "Ti": {"number": 6.274, "median_distance_angstrom": 2.673}, "Zr": {"number": 1.75, "median_distance_angstrom": 2.815}}, "Ta": {"Si": {"number": 1.324, "median_distance_angstrom": 2.706}, "Ta": {"number": 2.315, "median_distance_angstrom": 2.943}, "Ti": {"number": 7.315, "median_distance_angstrom": 2.928}, "Zr": {"number": 1.694, "median_distance_angstrom": 3.114}}, "Ti": {"Si": {"number": 1.568, "median_distance_angstrom": 2.673}, "Ta": {"number": 2.351, "median_distance_angstrom": 2.928}, "Ti": {"number": 6.798, "median_distance_angstrom": 2.945}, "Zr": {"number": 1.911, "median_distance_angstrom": 3.168}}, "Zr": {"Si": {"number": 2.042, "median_distance_angstrom": 2.815}, "Ta": {"number": 2.542, "median_distance_angstrom": 3.114}, "Ti": {"number": 8.917, "median_distance_angstrom": 3.168}, "Zr": {"number": 1.806, "median_distance_angstrom": 3.297}}}, "notes_on_the_results": {"remarks": ["Cell 1 gave no elastic constants. An atom moved by over 0.15 Å under a strain of 1%, which doesn't count as elastic.", "Cell 3 gave no elastic constants. An atom moved by over 0.15 Å under a strain of 1%, which doesn't count as elastic.", "Cell 6 gave no elastic constants. An atom moved by over 0.15 Å under a strain of 1%, which doesn't count as elastic.", "For Si–Si, over half of the pairs counted lie more than 0.4 Å beyond the sum of their covalent radii, so the figures may take in near contacts as well as bonds."]}, "run_times": ["tight r²SCAN relaxation in our DFT code, 6 runs (100 atoms): 29 to 133 s each on 16 vCPUs (AMD EPYC).", "r²SCAN relaxations in our DFT code at a strain of each sign, 26 runs (100 atoms): 66 to 206 s each on 16 vCPUs (AMD EPYC, Intel Xeon)."]}